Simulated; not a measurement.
{"formula": "C14H12N2O4SZn", "space_group": "P-1", "property": "Bader charges", "method": {"name": "r²SCAN+rVV10, with Bader's analysis of the density", "program": "our DFT code", "known_error": "In our tests on over 100 crystals, our DFT code's and VASP's mean charges of an element differed by 0.01 e in the median, and by about 0.3 e at most, in perchlorates, where our DFT code's match a calculation with all the electrons."}, "notes": ["Sites are numbered by element in the order of the structure's list, and are given only where an element's atoms differ by 0.05 e or more.", "A Bader charge is not an oxidation state: in a salt it's usually smaller, and in an alloy it also counts how the atoms share the space.", "Our own script averages the atoms' charges, and gives any maximum of the density on a bond between two like atoms of a non-metal or metalloid to those atoms.", "The remaining notes are on the crystal's structure and ground state.", "In a crystal of molecules, the gap in r²SCAN+rVV10 was typically 35 to 45% narrower than by G₀W₀ in our tests."], "values": {"mean_charges_e": {"N": -1.36, "H": 0.09, "Zn": 1.33, "C": 0.14, "O": -1.41, "S": 4.04}, "charges_of_unlike_sites_e": {"H1": 0.1, "H2": 0.07, "H3": 0.12, "H4": 0.07, "H5": 0.09, "H6": 0.03, "H7": 0.11, "H8": 0.05, "H9": 0.06, "H10": 0.14, "H11": 0.12, "H12": 0.07, "C1": -0.03, "C2": -0.01, "C3": 0.57, "C4": 0.5, "C5": 0.0, "C6": -0.03, "C7": 0.51, "C8": -0.03, "C9": -0.03, "C10": 0.59, "C11": 0.0, "C12": -0.03, "C13": -0.01, "C14": -0.04}, "mean_basin_volumes_Å3": {"N": 12.7, "H": 6.4, "Zn": 10.9, "C": 9.6, "O": 16.8, "S": 3.6}}, "structure": {"cell": {"a": 8.391, "b": 8.63, "c": 10.336, "alpha": 114.26, "beta": 103.21, "gamma": 97.52}, "sites": [["N", "2i", 0.0334, 0.24, 0.3646], ["N", "2i", 0.2438, 0.4545, 0.312], ["H", "2i", 0.0374, 0.3326, 0.7641], ["H", "2i", 0.1255, 0.0994, 0.8162], ["H", "2i", 0.1675, 0.9202, 0.4543], ["H", "2i", 0.1902, 0.5107, 0.0616], ["H", "2i", 0.2777, 0.9781, 0.822], ["H", "2i", 0.2778, 0.1014, 0.7217], ["H", "2i", 0.2888, 0.5987, 0.866], ["H", "2i", 0.3238, 0.3683, 0.0621], ["H", "2i", 0.4098, 0.5901, 0.1028], ["H", "2i", 0.438, 0.1203, 0.3724], ["H", "2i", 0.4788, 0.7955, 0.8177], ["H", "2i", 0.4791, 0.196, 0.6388], ["Zn", "2i", 0.0717, 0.2203, 0.1739], ["C", "2i", 0.0389, 0.3075, 0.6526], ["C", "2i", 0.0763, 0.834, 0.4699], ["C", "2i", 0.0765, 0.8672, 0.6152], ["C", "2i", 0.1471, 0.3813, 0.484], ["C", "2i", 0.1573, 0.4203, 0.6325], ["C", "2i", 0.1967, 0.0203, 0.7507], ["C", "2i", 0.2583, 0.4961, 0.4561], ["C", "2i", 0.2818, 0.5699, 0.7523], ["C", "2i", 0.3154, 0.5043, 0.1167], ["C", "2i", 0.3372, 0.56, 0.2779], ["C", "2i", 0.375, 0.6471, 0.5765], ["C", "2i", 0.3868, 0.6798, 0.7258], ["C", "2i", 0.451, 0.7175, 0.3923], ["C", "2i", 0.4718, 0.7598, 0.5397], ["O", "2i", 0.0819, 0.7412, 0.9727], ["O", "2i", 0.1906, 0.9175, 0.2412], ["O", "2i", 0.1911, 0.0549, 0.0765], ["O", "2i", 0.3844, 0.8746, 0.0933], ["S", "2i", 0.2178, 0.8967, 0.1012]], "relaxed_in": "r²SCAN+rVV10", "starting_structure": "a measured one from the Crystallography Open Database"}, "ground_state": {"method": "r²SCAN+rVV10", "program": "our DFT code", "energy_above_hull_meV_per_atom": 182, "magnetic_order": "none"}, "notes_on_the_results": {"notes": ["The remaining notes are on the crystal's structure and ground state.", "Its volume ends 7% smaller than in the measured structure from which it began. The calculation leaves out thermal and zero-point expansion."]}, "run_times": {"this_property": ["Our DFT code, r²SCAN+rVV10 single point with Bader charges (68 atoms, 80 k-points): 45 s on 16 vCPUs (AMD EPYC)."]}}